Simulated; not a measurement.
{"formula": "RbCuIrCl6", "space_group": "C2", "property": "Mössbauer parameters", "of": {"nucleus": "193Ir"}, "method": {"name": "r²SCAN+rVV10", "program": "dft", "known_error": "These runs use the DFT code's usual PAW data, as the ground state did."}, "notes": ["The hyperfine field rests on the calculated magnetic order, leaves out its orbital and dipolar parts, which can be as large, and isn't given as a value. It has hardly been tested at this nucleus, and may be several times off.", "Spin–orbit coupling is left out, which can move the gradients at and beside Ir. In our tests it moved some heavy elements' by next to nothing, and Bi's in Bi₂Se₃ by over half.", "The gradients are those of the magnetic state, whose order, uneven filling of the orbitals or slight distortion can give a site a gradient or an asymmetry that the structure's symmetry forbids.", "The remaining notes are on the crystal's structure and ground state.", "r²SCAN binds monovalent Cu in halides too weakly against divalent Cu and the metal, by 0.3 to 0.5 eV for each Cu atom in our tests against measurement. So it makes the real CuCl, CuBr and CuI unstable, and halides with less Cu too stable.", "Without a U, the gap in r²SCAN+rVV10 of a compound with moments on an open d shell can be several times too narrow.", "r²SCAN+rVV10 can choose the wrong magnetic order, or give one to a crystal that really has none."], "caution": "The crystal's structure or ground state is in some doubt; see the notes after the results.", "structure": {"cell": {"a": 6.328, "b": 10.436, "c": 7.327, "beta": 91.91}, "sites": [["Rb", "2a", 0, 0, 0], ["Cu", "2b", 0, 0.6864, 0.5], ["Ir", "2b", 0, 0.3526, 0.5], ["Cl", "4c", 0.1346, 0.5209, 0.6851], ["Cl", "4c", 0.1572, 0.2024, 0.6989], ["Cl", "4c", 0.1901, 0.8431, 0.6629]], "relaxed_in": "r²SCAN+rVV10", "starting_structure": "a calculated one from the Alexandria database"}, "values": {"sites": {"Ir": {"isomer_shift_mm_per_s": -1.81, "quadrupole_splitting_mm_per_s": 0.66, "Vzz_1e21_V_per_m2": 3.9, "asymmetry": 0.77, "Vzz_axis": "towards a neighbouring Cl", "contact_hyperfine_field_T": null}}}, "ground_state": {"method": "r²SCAN+rVV10", "program": "dft", "energy_above_hull_meV_per_atom": 46, "magnetic_order": "ferromagnetic", "kind_of_order_is_decided_in_this_method": false}, "notes_on_the_results": {"notes": ["The parameters are for atoms at rest. Velocities are for the γ ray of 73 keV. The splitting has the sign of eQVzz, for the ground level's tabulated quadrupole moment Q of +751 mb (Stone, IAEA, INDC(NDS)-0833, 2021).", "At Ir the calculation gives a contact hyperfine field of −7.0 T, counted as positive along the crystal's net spin moment.", "By Löwdin's projections in the DFT code, Ir's d orbitals hold 7.61 electrons, and dxy + dx²−y² − (dxz + dyz)/2 − dz² is +0.05, with z along the axis of Vzz. These counts move charge from anions to cations, so they compare only between sites with like neighbours, and to about 0.03 electron. A positive imbalance makes Vzz more positive, but uneven p orbitals, which aren't counted, often outweigh it.", "The isomer shift is against Ir metal, from the density at the nucleus by a straight line that is fitted to the measured shifts of 7 sites. So few sites make the known error itself unsure, and five of them are complex ions, which we calculated in salts of our own choice.", "The remaining notes are on the crystal's structure and ground state.", "The crystal's relaxation began in space group P312 with 9 atoms in the primitive cell, and didn't keep that symmetry.", "The magnetic order is undecided, since the lowest states are too close to rank with confidence."]}, "run_times": {"this_property": ["r²SCAN+rVV10 single point with electric field gradients (18 atoms, 96 k-points, spin-polarised): 2.1 min on 4 vCPUs (Intel Xeon).", "r²SCAN+rVV10 single point (18 atoms, 96 k-points, spin-polarised): 2.4 min on 16 vCPUs (Intel Xeon).", "Together these used 47 vCPU-minutes."]}}